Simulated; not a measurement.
{"formula": "La6Sn2ON", "space_group": "Fm-3m", "property": "plasma frequency and Fermi velocity", "method": {"name": "r²SCAN+rVV10", "program": "The DFT code and BoltzTraP2 26.3.1", "known_error": "In our tests on 28 metals, its plasma frequencies missed the measured ones by 13% in the median and were mostly too high, most of all in the magnets Fe and FeSn, at 1.7 and 2.6 times the measured."}, "notes": ["BoltzTraP2 interpolated the bands from 195 irreducible k-points. The sums over the Fermi surface are at 300 K, without spin–orbit coupling. The plasma frequency is Drude's, unscreened. All electrons are taken to have one mean free path λ, which isn't calculated. Correlations that make electrons heavier are left out."], "values": {"plasma_frequency_eV": 4.17, "rms_fermi_velocity_1e5_m_per_s": 4.84, "resistivity_times_mean_free_path_1e-16_ohm_m2": 14.1}, "structure": {"cell": {"a": 10.123}, "sites": [["La", "24e", 0.2518, 0, 0], ["Sn", "8c", 0.25, 0.25, 0.25], ["O", "4a", 0, 0, 0], ["N", "4b", 0.5, 0.5, 0.5]], "relaxed_in": "r²SCAN+rVV10", "starting_structure": "a calculated one from the Open Quantum Materials Database"}, "ground_state": {"method": "r²SCAN+rVV10", "program": "dft", "energy_above_hull_meV_per_atom": 0, "magnetic_order": "none"}, "notes_on_the_results": {"notes": ["On their own k-mesh, these sums have 0.74 states per eV and atom at the Fermi level."]}, "run_times": {"this_property": ["r²SCAN+rVV10 single point with band energies, 2 runs (10 atoms, 6×6×6 k-mesh): 17 s (bands at 35 k-points) and 18 s (bands at 20 k-points) on 4 vCPUs (AMD EPYC).", "r²SCAN+rVV10 single point with band energies, 5 runs (10 atoms, 6×6×6 k-mesh): from 11 s (bands at 84 k-points) to 45 s (bands at 320 k-points) on 16 vCPUs (AMD EPYC), summing to 2.4 min.", "BoltzTraP2, band interpolation and Boltzmann transport, 4 runs (10 atoms, 8 bands): from 5 s (20 irreducible k-points) to 7 s (195 irreducible k-points) on 4 vCPUs (AMD EPYC), summing to 23 s.", "Together these used 43 vCPU-minutes."]}}